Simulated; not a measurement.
{"formula": "BiGaCl", "space_group": "P-1", "property": "one free layer's structure and bands, and the energy to peel it off the crystal", "method": {"name": "r²SCAN+rVV10, with HSE06 for the gap that is marked so", "program": "dft", "known_error": "In our tests its exfoliation energies lay within the wide scatter of measurements for three crystals and 35% under the one measurement for a fourth, the gaps of 11 monolayers were on average a fifth narrower than tunnelling spectra give on a substrate (which itself narrows them), and the ionisation energies of three dichalcogenides were within 0.15 eV of the usual values on a substrate, so that with the narrow gaps their affinities came out 0.4 to 0.6 eV too large, while wide-gap BN's ionisation energy was 1.5 eV too small. Those tests were all without HSE06."}, "notes": ["Energies are for each Å² that the layer has in the crystal.", "The layer's other figures leave out spin–orbit coupling.", "The shortest contact between the crystal's layers is Cl–Cl.", "The layer was relaxed with about 14 Å of vacuum between its images, keeping its symmetry, and wasn't tested for distortions or unstable vibrations. Its cell is converged to about 0.3% by its stress, with any steps made between relaxations in fixed cells.", "The space group and the ground state are the bulk crystal's, as are the sizes of the errors in the later notes, though their warnings about the method hold for the layer too.", "The remaining notes are on the crystal's structure and ground state.", "The ground state's two gaps alone don't show whether spin–orbit coupling has inverted the bands."], "caution": "Some of these results are doubtful; see the notes after them.", "structure": {"free_layer": {"layer_group_in_its_standard_setting": "p-1", "cell": {"a": 4.469, "b": 7.443, "gamma": 92.29}, "columns": ["element", "x", "y", "height_Å"], "atoms": [["Bi", 0.2492, 0.9638, -0.999], ["Bi", 0.7508, 0.0362, 0.999], ["Ga", 0.1926, 0.6156, -0.209], ["Ga", 0.8074, 0.3844, 0.209], ["Cl", 0.5033, 0.4475, -1.718], ["Cl", 0.4967, 0.5525, 1.718]], "relaxed_in": "r²SCAN+rVV10"}, "bulk_crystal": {"cell": {"a": 4.851, "b": 5.777, "c": 7.303, "alpha": 69.14, "beta": 78.92, "gamma": 68.77}, "sites": [["Bi", "2i", 0.1728, 0.1702, 0.0163], ["Ga", "2i", 0.1844, 0.4069, 0.6214], ["Cl", "2i", 0.3659, 0.7653, 0.5662]], "relaxed_in": "r²SCAN+rVV10", "starting_structure": "a calculated one from the Alexandria database"}}, "values": {"exfoliation_energy_meV_per_Å2": 15.0, "exfoliation_energy_meV_per_atom": 91, "exfoliation_energy_without_relaxing_the_layer_meV_per_Å2": 20.5, "layer_band_gap_eV": 1.26, "layer_gap_is_direct": true, "layer_valence_top_at": "Γ", "layer_conduction_bottom_at": "Γ", "layer_band_gap_hse06_eV": 1.57, "layer_band_gap_with_spin_orbit_eV": 0.71, "layer_ionisation_energy_eV": 5.07, "layer_electron_affinity_eV": 3.81, "layer_magnetic_order": "none", "layer_thickness_between_outermost_nuclei_Å": 3.44, "layer_strain_when_freed_percent": {"least": -8.5, "greatest": -0.1}, "layer_spacing_in_the_crystal_Å": 4.89, "shortest_contact_between_layers_Å": 3.19}, "ground_state": {"method": "r²SCAN+rVV10", "program": "dft", "energy_above_hull_meV_per_atom": 50, "magnetic_order": "none"}, "notes_on_the_results": {"notes": ["Where the edges lie is less sure than the gap, since other valleys may come close.", "In HSE06, by the DFT code, at the same positions and without spin–orbit coupling, the layer's gap is 1.57 eV, direct or nearly so. The crystal's gap in HSE06 is zero.", "In the DFT code's r²SCAN+rVV10, the layer's gap is 0.71 eV with spin–orbit coupling and 1.25 eV without.", "The remaining notes are on the crystal's structure and ground state.", "The crystal's relaxation moved far from the starting structure.", "The ground state's bands, in r²SCAN+rVV10, touch or overlap only slightly, and that functional can close a real gap."]}, "run_times": {"this_property": ["r²SCAN+rVV10 single point, 14 runs (6 atoms): from 13 s to 51 s (both of those: 1,344 k-points) on 16 vCPUs, summing to 7.0 min.", "r²SCAN+rVV10 single point, 2 runs (6 atoms, cell with vacuum): 9 s (12 k-points) and 13 s (15 k-points) on 4 vCPUs (Intel Xeon).", "r²SCAN+rVV10 relaxation in a fixed cell, 9 runs (6 atoms, 96 k-points, cell with vacuum): from 10 s to 27 s (both of those: 6 steps) on 16 vCPUs, summing to 3.0 min.", "r²SCAN+rVV10 single point with band energies, 2 runs (6 atoms, 15 k-points, bands at 66 k-points, cell with vacuum): 14 to 18 s each on 16 vCPUs (Intel Xeon).", "r²SCAN+rVV10 single point with band energies, 2 runs (6 atoms, 15 k-points, bands at 17 k-points, cell with vacuum): 14 to 23 s each on 4 vCPUs (Intel Xeon).", "HSE06 single point with band energies (6 atoms, 24 k-points, bands at 3 k-points): 35 s on 32 vCPUs (Intel Xeon).", "HSE06 single point with band energies (6 atoms, 112 k-points, bands at 5 k-points): 30 s on 16 vCPUs (Intel Xeon).", "r²SCAN+rVV10+SOC single point with band energies, 2 runs (6 atoms, 12 k-points, cell with vacuum): 12 s (with a search for the band edges over many further k-points) and 13 s (bands at 13 k-points) on 16 vCPUs (Intel Xeon).", "Together these used 3.4 vCPU-hours."]}}